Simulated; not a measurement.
{"formula": "Cs2KGa3F12", "space_group": "R-3m", "property": "effective masses", "method": {"name": "r²SCAN without spin–orbit coupling or phonons, as the bare bands' conductivity masses, averaged over each edge's carriers at 300 K", "program": "The DFT code and BoltzTraP2 26.3.1", "known_error": "We have no test on bands as narrow as its holes', whose masses depend strongly on the functional, and whose real carriers often hop as small polarons, while in our tests the electrons' masses of 12 semiconductors were 8% off HSE06's."}, "notes": ["A carrier's mass is the harmonic mean over directions.", "The distance to the next band is the least at one k-point, among the states within 0.1 eV of the edge.", "Coordinates of k are in the reciprocal axes of the conventional cell.", "The remaining notes are on the crystal's structure and ground state.", "The gap of a halide in r²SCAN is typically 25 to 35% too narrow, by our tests."], "values": {"electron_mass_mₑ": 0.55, "electron_masses_by_direction_mₑ": {"in the ab plane": 0.52, "along c": 0.63}, "electron_density_of_states_mass_mₑ": 0.55, "effective_density_of_conduction_states_at_300_K_per_cm3": 1e+19, "conduction_bottom_at": "Γ", "distance_to_the_next_conduction_band_eV": 3.03, "hole_mass_mₑ": 27, "hole_masses_by_direction_mₑ": {"in the ab plane": 26, "along c": 30}, "hole_density_of_states_mass_mₑ": 31, "effective_density_of_valence_states_at_300_K_per_cm3": 4.4e+21, "valence_top_at": "zone-boundary point k = (0, 0, 1.5)", "distance_to_the_next_valence_band_eV": 0.0}, "structure": {"cell": {"a": 7.381, "c": 18.525}, "sites": [["Cs", "6c", 0, 0, 0.385], ["K", "3a", 0, 0, 0], ["Ga", "9d", 0.5, 0, 0.5], ["F", "18h", 0.1266, 0.8734, 0.157], ["F", "18h", 0.1522, 0.8478, 0.7354]], "relaxed_in": "r²SCAN", "starting_structure": "a calculated one from the Alexandria database"}, "ground_state": {"method": "r²SCAN", "program": "dft", "energy_above_hull_meV_per_atom": 0, "magnetic_order": "none"}, "notes_on_the_results": {"notes": ["Two bands meet at the valence top, to within 5 meV."]}, "run_times": {"this_property": ["r²SCAN single point with band energies (18 atoms, 3×3×3 k-mesh, bands at 32 k-points): 15 s on 4 vCPUs (AMD EPYC).", "r²SCAN single point with band energies, 4 runs (18 atoms, 3×3×3 k-mesh): from 11 s (bands at 186 k-points) to 19 s (bands at 69 k-points) on 16 vCPUs, summing to 56 s.", "BoltzTraP2, band interpolation and Boltzmann transport (18 atoms, 13 bands, 247 irreducible k-points): 6 s on 4 vCPUs (AMD EPYC).", "Together these used 16 vCPU-minutes."]}}